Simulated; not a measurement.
{"formula": "Tl2LaAcS4", "space_group": "P2/m", "property": "relaxed structure and formation energy", "method": {"name": "r²SCAN+rVV10", "program": "our DFT code", "known_error": "On compounds with a large volume per atom in our tests, it missed measured formation enthalpies by 0.06 eV per atom and volumes by 1.7% on average."}, "notes": ["A learned potential took the relaxation's first steps, and DFT finished it. No distortion of lower symmetry was looked for, except any that an order of spins or orbitals brings, so the crystal may be unstable against one.", "The values with spin–orbit coupling rest on a further run, with no atom moved. All the others leave it out. In our tests on six compounds, our DFT code and VASP differed by 0.01 eV per atom on average in the coupling's effect on the formation energy.", "The hull is built from a list of measured and predicted phases of these elements, in the same method. Most of those were relaxed by a learned potential and then loosely by DFT, which in a few left the potential's cell as it was.", "Without spin–orbit coupling, which lowers free atoms of Tl, Pb, Bi and Po, the cohesive energy is too high.", "A label such as Tl1 counts that element's sites, in the structure's order.", "Our list of phases has no other structure of this formula, so none was compared.", "Actinium has no stable isotope, so this crystal is radioactive.", "The gap in r²SCAN+rVV10 is typically 20 to 30% too narrow, by our tests."], "values": {"formation_energy_eV_per_atom": -1.725, "energy_above_hull_meV_per_atom": 30, "cohesive_energy_eV_per_atom": 4.86, "band_gap_eV": 2.29, "gap_is_direct": false, "least_direct_gap_eV": 2.47, "density_g_per_cm3": 6.28, "volume_Å3_per_atom": 29.83, "magnetic_order": "none", "formation_energy_with_spin_orbit_eV_per_atom": -1.685, "band_gap_with_spin_orbit_eV": 2.23, "least_direct_gap_with_spin_orbit_eV": 2.42, "dimensions_of_bonding": 3, "is_polar": false, "nearest_neighbours_Å": {"La–S": 2.9, "Ac–S": 2.97, "Tl–S": 3.25}, "neighbours": {"Tl1": "6 S at 3.25 Å [TlS₆ octahedron, angles 82 to 98°]", "Tl2": "6 S (4 at 3.30 and 2 at 3.31 Å) [TlS₆ octahedron, angles 82 to 98°]", "La": "6 S (2 at 2.90 and 4 at 2.92 Å) [LaS₆ octahedron, angles 84 to 96°]", "Ac": "6 S (4 at 2.97 and 2 at 2.98 Å) [AcS₆ octahedron, angles 84 to 96°]", "S1": "2 La at 2.92 Å, 1 Ac at 2.98 Å and 3 Tl (1 at 3.25 and 2 at 3.30 Å)", "S2": "1 La at 2.90 Å, 2 Ac at 2.97 Å and 3 Tl (2 at 3.25 and 1 at 3.31 Å)"}, "lowest_mixture_of_other_formulas": [{"formula": "TlAc5S8", "space_group": "I-4", "share_of_atoms": 0.35, "formation_energy_eV_per_atom": -2.343, "structure_is_by_analogy": true}, {"formula": "TlLa5S8", "space_group": "I-4", "share_of_atoms": 0.35, "formation_energy_eV_per_atom": -2.313, "structure_is_from": "the Materials Project"}, {"formula": "Tl2S", "space_group": "P3", "share_of_atoms": 0.3, "formation_energy_eV_per_atom": -0.418, "structure_is_from": "the Materials Project"}], "energy_above_that_mixture_meV_per_atom": 30}, "structure": {"cell": {"a": 7.506, "b": 4.332, "c": 7.754, "beta": 108.81}, "sites": [["Tl", "1a", 0, 0, 0], ["Tl", "1e", 0.5, 0.5, 0], ["La", "1f", 0, 0.5, 0.5], ["Ac", "1g", 0.5, 0, 0.5], ["S", "2m", 0.2298, 0, 0.7099], ["S", "2n", 0.2551, 0.5, 0.2869]], "relaxed_in": "r²SCAN+rVV10", "before_relaxation": {"source": "a calculated one from the Alexandria database", "space_group": "P2/m", "cell": {"a": 7.553, "b": 4.361, "c": 7.849, "beta": 108.68}, "sites": [["Tl", "1a", 0, 0, 0], ["Tl", "1e", 0.5, 0.5, 0], ["La", "1f", 0, 0.5, 0.5], ["Ac", "1g", 0.5, 0, 0.5], ["S", "2m", 0.2284, 0, 0.7058], ["S", "2n", 0.2566, 0.5, 0.2908]]}}, "notes_on_the_results": {"notes": ["Through its 6 S, Tl1 shares edges with 6 Tl, 4 La and 2 Ac, and corners with 6 Ac. Through its 6 S, Tl2 shares edges with 6 Tl, 2 La and 4 Ac, and corners with 6 La. Through its 6 S, La shares edges with 6 Tl, 2 La and 4 Ac, and corners with 6 Tl. Through its 6 S, Ac shares edges with 6 Tl, 4 La and 2 Ac, and corners with 6 Tl.", "The formation energy is relative to hcp Tl, double hcp La, fcc Ac and orthorhombic S₈.", "No moments survive from a start with parallel spins.", "The band gap is indirect, from the zone-boundary point k = (0, 0, 0.5) to the zone-boundary point k = (0.5, 0.5, −0.5). The least direct gap lies at the zone-boundary point k = (0, 0, 0.5). Here k is in the reciprocal axes of the conventional cell."]}, "run_times": {"relaxation_and_ground_state": ["The learned potential PET-MAD, first guess at the structure, which DFT may not use (8 atoms): 9 s on 4 vCPUs (Intel Xeon).", "Our DFT code, r²SCAN+rVV10 single point, 2 runs (8 atoms): 15 s (32 k-points) and 44 s (36 k-points, spin-polarised) on 4 vCPUs (Intel Xeon).", "Our DFT code, r²SCAN+rVV10 relaxation (8 atoms, 36 k-points, 9 steps): 2.3 min on 4 vCPUs (Intel Xeon).", "Our DFT code, r²SCAN+rVV10 relaxation (8 atoms, 168 k-points, 5 steps): 21 s on 16 vCPUs (AMD EPYC).", "Our DFT code, r²SCAN+rVV10 single point with band energies (8 atoms, 36 k-points, bands at 110 k-points): 7 s on 16 vCPUs (AMD EPYC).", "Our DFT code, r²SCAN+rVV10 single point with band energies (8 atoms, 36 k-points, bands at 37 k-points): 21 s on 4 vCPUs (Intel Xeon).", "Our DFT code, r²SCAN+rVV10+SOC single point with band energies (8 atoms, 32 k-points, bands at 12 k-points): 16 s on 16 vCPUs (AMD EPYC).", "Together these used 27 vCPU-minutes."]}}